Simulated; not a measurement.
{"formula": "BiMnWO6", "space_group": "Cc", "property": "effective masses", "method": {"name": "r²SCAN+U without spin–orbit coupling or phonons, as the bare bands' conductivity masses, averaged over each edge's carriers at 300 K", "program": "The DFT code and BoltzTraP2 26.3.1"}, "notes": ["A carrier's mass is the harmonic mean over directions.", "The distance to the next band is the least at one k-point, among the states within 0.1 eV of the edge.", "A density-of-states mass is that of one band with both spins which would hold as many carriers.", "Spin–orbit coupling on its heavy atoms can change the masses markedly.", "The moments are held in their order, which a real crystal may have lost at 300 K. Another order, even of nearly the same energy, can halve or double a heavy mass.", "These masses can depend strongly on the U, and with the same U two codes differed by a quarter in one of our tests. Real carriers in such a crystal may hop as small polarons, which are left out.", "Coordinates of k are in the reciprocal axes of the conventional cell.", "The remaining notes are on the crystal's structure and ground state.", "In our tests on oxides, the gap in r²SCAN with a U missed measured ones by 0.5 eV on average, and was about as often too wide as too narrow.", "r²SCAN+U can choose the wrong magnetic order, or give one to a crystal that really has none.", "With a U, an order of the d orbitals can distort a crystal far more than it really does."], "caution": "Some of these results are doubtful; see the notes after them.", "structure": {"cell": {"a": 5.125, "b": 9.182, "c": 9.994, "beta": 91.13}, "sites": [["Bi", "4a", 0, 0.0062, 0], ["Mn", "4a", 0.0066, 0.3346, 0.2725], ["W", "4a", 0.0079, 0.336, 0.7559], ["O", "4a", 0.1242, 0.4787, 0.6452], ["O", "4a", 0.1843, 0.186, 0.6688], ["O", "4a", 0.1847, 0.1939, 0.1653], ["O", "4a", 0.2948, 0.3322, 0.883], ["O", "4a", 0.3233, 0.3172, 0.3754], ["O", "4a", 0.363, 0.0024, 0.3646]], "relaxed_in": "r²SCAN+U (U = 1.7 eV on Mn and 3 eV on W)", "starting_structure": "a calculated one from the Alexandria database"}, "values": {"electron_mass_mₑ": 2.4, "electron_masses_by_direction_mₑ": {"along [10−1]": 2.1, "along b": 2.2, "at 26° from the normal to the bc plane": 3.0}, "electron_density_of_states_mass_mₑ": 2.2, "effective_density_of_conduction_states_at_300_K_per_cm3": 8.2e+19, "conduction_bottom_at": "near k = (0.29, 1, −0.1)", "distance_to_the_next_conduction_band_of_its_spin_eV": 0.14, "distance_to_the_conduction_bottom_of_the_other_spin_eV": 0.64, "hole_mass_mₑ": 6.2, "hole_masses_by_direction_mₑ": {"at 23° from [10−1]": 3.2, "at 13° from [101]": 9.6, "along b": 14}, "hole_density_of_states_mass_mₑ": 6.9, "effective_density_of_valence_states_at_300_K_per_cm3": 4.5e+20, "valence_top_at": "near k = (0.24, 1, −0.32)", "distance_to_the_next_valence_band_of_its_spin_eV": 0.0, "distance_to_the_valence_top_of_the_other_spin_eV": 0.32}, "ground_state": {"method": "r²SCAN+U", "program": "dft", "energy_above_hull_meV_per_atom": 47, "magnetic_order": "ferromagnetic", "kind_of_order_is_decided_in_this_method": false}, "notes_on_the_results": {"notes": ["HSE06 puts the valence top at Γ, so the holes' masses may differ from these.", "The gap of these bands, 1.49 eV, is well under HSE06's, 2.64, but HSE06 can overstate the gaps of such compounds, so either may be the nearer.", "The remaining notes are on the crystal's structure and ground state.", "The crystal's relaxation began in space group P-31c with 18 atoms in the primitive cell, and didn't keep that symmetry.", "The magnetic order is undecided, since the lowest states are too close to rank with confidence.", "The gap depends on the order: in r²SCAN+U and on the same k-points, another state, with opposed spins and no net moment, has a gap that is 0.14 eV wider."], "on_the_method": {"known_error": "We have no test on magnets or on bands as narrow as its holes', whose masses depend strongly on the functional and the U, and whose real carriers often hop as small polarons."}}, "run_times": {"this_property": ["r²SCAN+U single point with band energies, 6 runs (18 atoms, 192 k-points, spin-polarised): from 30 s (bands at 2 k-points) to 1.9 min (bands at 320 k-points) on 16 vCPUs (AMD EPYC), summing to 7.8 min.", "BoltzTraP2, band interpolation and Boltzmann transport (18 atoms, 6 bands, 553 irreducible k-points): 7 s on 4 vCPUs (Intel Xeon).", "Together these used 2.1 vCPU-hours."]}}